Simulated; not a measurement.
{"reaction": "[Pd(H₂O)₄]²⁺ + C₃H₂O₄²⁻ ⇌ [Pd(C₃H₂O₄)(H₂O)₂] + 2 H₂O", "what": "Binding of C₃H₂O₄²⁻, to give Pd(II) with 1 × malonate, at a net charge of 0", "ligand": {"name": "malonate", "as_a_neutral_molecule": "C₃H₄O₄", "SMILES_without_its_movable_protons,_and_with_its_donors_numbered": "[O-:1]C(=[O:2])CC([O-:3])=[O:4]"}, "about": "An equilibrium in water at 25 °C and infinite dilution, of the sort that decides what wet etches, cleans and polishes dissolve and keep in solution. A complex here has one central atom, and is given in its lowest form found, with whatever number of bound waters that has. Ions and ligands are crossed to fill series, so many of these species would really precipitate, polymerise or react further, or form too slowly to be seen, and none of that is considered.", "series": ["Binding of C₃H₂O₄²⁻, to give M(II) with 1 × malonate, at a net charge of 0", "Binding of L, with a charge of −2, to give Pd(II) with 1 × L, at a net charge of 0", "Binding of C₃H₂O₄²⁻, to give Pd(II) with n × malonate, at a net charge of +2 − 2n"], "method": {"solvent": "There are two models of the water, both inside a continuum. The fuller one gives each solute 12 explicit outer waters, beyond any that are bound to its centre. The other has no outer waters. The continuum has no hydrogen bonds, and hydrates small or highly charged ions too weakly, so without outer waters a reaction that neutralises charge is often too favourable by many powers of ten.", "structures": "The learned potential OrbMol-v2, with a cheap continuum and corrections from DFT, searched the number of bound waters, the donors, the protons' places, the shape and the conformation. The lowest forms were then relaxed in B3LYP-D4 by PySCF, in C-PCM water with SMD's radii, with def2-SVP on H to F, def2-TZVP on heavier atoms (less the main groups' f functions), and diffuse functions on N, chalcogens and halogens. They were ranked by their free energy in ωB97M-V, the main method, less 8 kJ/mol for each bound water, which is our estimate of its gain from outer waters. The lowest was given outer waters, as were any close second and any likely form with one or two more bound waters, which may last only among outer ones. The lowest of those was then taken, by that method and the potential's vibrations, or by DFT's own where those were in doubt. It's used in every method. The model with no outer waters uses the form from which that cluster was begun, which needn't be its own lowest. Except under its clusters, a species is described below as it is with no outer waters.", "outer_waters": "The learned potential searched about 250 arrangements of the outer waters on that form, and B3LYP-D4 relaxed the whole of the likeliest cluster in which the solute keeps its protons and ligands. Its vibrations are from one-sided differences of DFT's forces, less the potential's estimate of their anharmonic error. A solute X has the chemical potential of X(H₂O)₁₂, less that of (H₂O)₁₂ at a twelfth of the liquid's concentration. One minimum so stands for the liquid's many arrangements. Bound waters may come off as it relaxes, which leaves more than 12 outer ones, and those further ones are subtracted at water's own chemical potential. The solute's conformation isn't searched again among the waters, so it may keep an inner hydrogen bond that they would really open. A free ligand, or an ion with only water's ligands, usually has the mean of two or three independent searches. Any CCSD(T) value with outer waters is ωB97M-V's, plus what CCSD(T) changes in the reaction without them, in which each proton is for this counted as H₃O⁺ less H₂O. There is none if a species has another form among the waters.", "free_energies": "All methods share the terms for nuclear motion: a rigid rotor with B3LYP-D4's unscaled harmonic vibrations, from differences of its forces, with Grimme's free-rotor entropy for modes under about 100 cm⁻¹. Small imaginary wavenumbers, which waters' nearly free turns often give, count as real. The terms include the spin's multiplicity and the symmetry number, which for a complex and its clusters is that of its donors on the nearest ideal polyhedron, halved if it's chiral and its ligand isn't. A linear complex has the whole molecule's, if that is larger. Other forms, conformers and orbital degeneracy aren't counted. Solutes are at 1 mol/L, and water is the pure liquid.", "energies": "Final energies are single points by PySCF, in the def2-TZVPD basis with density fitting, in SMD's continuum of water at 25 °C, with SMD18's radii for Br and I and at least 2 Å for each metal. Elements past Kr have def2's scalar-relativistic core potentials, and there is no other relativity, no spin–orbit coupling and no counterpoise correction. The second continuum is C-PCM, with 1.2 times the van der Waals radii (1.32 Å for H, and at least 2.4 Å for metals) and no surface tensions. The values in a vacuum are on the same structures. There most ions with two or more negative charges don't bind their last electrons, which only the basis holds in. CCSD(T) is a composite estimate of its basis limit in a vacuum, with ωB97M-V's solvation energy added: Hartree–Fock in quadruple zeta, MP2's correlation extrapolated from triple and quadruple zeta (both by PySCF), and Psi4's DLPNO-CCSD(T) less its local MP2 in triple zeta, with its normal cut-offs, but for a tight one on pairs and looser ones on triples. The bases are jun-cc-pV(n+d)Z for H, B to F and Al to Cl, cc-pwCVnZ for the d block, and aug-cc-pwCVnZ less its highest diffuse shell for the heavier p block, with core potentials from Cu on. The d block's outer cores and the heavier p block's d shells are correlated, and other cores are frozen. On 14 small reactions of ours, the local approximation was 0.014 eV (0.6% of their mean size) from canonical CCSD(T) on average, and at most 0.04 eV (3%), and bound every complex a little too weakly.", "water": "With outer waters, a water molecule's chemical potential is the step from (H₂O)₁₂ to (H₂O)₁₃, by the means of about 16 searches of each. Without them, it's that of one molecule in the continuum, at 55.34 mol/L.", "properties": "Charges, spins and Wiberg's bond orders are of ωB97M-V's orbitals in SMD, in intrinsic atomic orbitals that are built on the free atoms' Hartree–Fock orbitals. The frontier levels are that calculation's too, where the lowest empty one is often a diffuse state, and the dipole is about the centre of mass.", "tests": "Of 464 species that were searched again with twice the starts, 13 came out over 14 kJ/mol lower with outer waters, which is 2.5 powers of ten in a constant, and 13 as much higher. The largest fall was 25 kJ/mol. Of 925 searches of outer waters on ions that had several, 1 ended over 25 kJ/mol above their middle one, or the lower of two. Such a stray is left out, but wouldn't be noticed in a complex with a ligand, which nearly always has only one. In 189 reactions with no outer waters, ωB97M-V/def2-QZVPPD was 2.9 kJ/mol from the main method on average (4.2% of their free energies' mean size). In 189 reactions with no outer waters, ωB97M-V by Psi4 was 0.9 kJ/mol from the main method on average (1.3% of their free energies' mean size).", "runs": "The runs below include those on rival forms, whose warnings needn't apply to the forms that are used."}, "doubts": ["Some of these results are doubtful; see the notes after them."], "results": [{"model": "with 12 outer waters", "equation": "[Pd(H₂O)₄]²⁺ + C₃H₂O₄²⁻ ⇌ [Pd(C₃H₂O₄)(H₂O)₂] + 2 H₂O", "known_error": "Against 553 binding constants that were measured, or follow from measured constants, ωB97M-V's values with 12 outer waters were 2.5 powers of ten off on average (50% of their mean size), with a mean error of +1.8. The other methods' average misses were: PBE0-D3(BJ) 3.3, r²SCAN-D4 2.9, CCSD(T) 2.5 (on 131). Between like-charged cases that differ only in the ion or the ligand, the 2741 changes were off by 67% of their measured mean size, and 92% of the 1754 of a power of ten or more had the right sign. Within one oxidation state, the 2708 changes were off by 67% of their measured mean size, and 92% of the 1736 of a power of ten or more had the right sign. The check of ωB97M-V, whose marks were 2 powers of ten, 50% and 85%, was missed. For the 172 with a ligand that we class, like this one, as binding by two donors, the mean error was +2.3, with a standard deviation of 1.8. For the 77 with this case's charges, the mean error was +2.1, with a standard deviation of 2.1. For the 11 with this ion, the mean error was +0.3, with a standard deviation of 1.9. For the 6 with this ligand, the mean error was +1.2, with a standard deviation of 2.1.", "scatter": "Independent searches of one solute's outer waters scatter by about 6 kJ/mol, which here is a standard deviation of about 1.3 in the value.", "log₁₀ K of binding": {"ωB97M-V": 9.6, "PBE0-D3(BJ)": 10.7, "r²SCAN-D4": 10.6, "CCSD(T)": 12.9}, "agreement": "The 4 methods agree in sign, and span 3.3, or 34% of ωB97M-V's value. They share the structures and the model of the water, whose errors aren't in that spread."}, {"model": "with no outer waters", "equation": "[Pd(H₂O)₄]²⁺ + C₃H₂O₄²⁻ ⇌ [Pd(C₃H₂O₄)(H₂O)₂] + 2 H₂O", "known_error": "Against 553 binding constants that were measured, or follow from measured constants, ωB97M-V's values with no outer waters were 9.3 powers of ten off on average (185% of their mean size), with a mean error of +9.3. The other methods' average misses were: PBE0-D3(BJ) 10.0, r²SCAN-D4 10.1, LC-ωPBE-D3(BJ) 10.4, CCSD(T) 9.1 (on 188). Between like-charged cases that differ only in the ion or the ligand, the 2741 changes were off by 121% of their measured mean size, and 93% of the 1754 of a power of ten or more had the right sign. Within one oxidation state, the 2708 changes were off by 120% of their measured mean size, and 93% of the 1736 of a power of ten or more had the right sign. The check of ωB97M-V, whose marks were 2 powers of ten, 50% and 85%, was missed. For the 172 with a ligand that we class, like this one, as binding by two donors, the mean error was +9.8, with a standard deviation of 4.6. For the 77 with this case's charges, the mean error was +10.2, with a standard deviation of 3.4. For the 11 with this ion, the mean error was +6.0, with a standard deviation of 3.2. For the 6 with this ligand, the mean error was +11.8, with a standard deviation of 3.9.", "log₁₀ K of binding": {"ωB97M-V": 25.2, "PBE0-D3(BJ)": 26.8, "r²SCAN-D4": 28.5, "LC-ωPBE-D3(BJ)": 25.9, "CCSD(T)": 28.5}, "agreement": "The 5 methods agree in sign, and span 3.3, or 13% of ωB97M-V's value. They share the structures and the model of the water, whose errors aren't in that spread.", "in_another_continuum": {"ωB97M-V in C-PCM": 37.0}}], "free_energy's_parts_kJ_per_mol": {"ωB97M-V energy in a vacuum": -1757.1, "ωB97M-V SMD solvation": 1628.9, "B3LYP-D4 nuclear motion, with spin and symmetry": -15.8, "total with no outer waters": -144.0, "ωB97M-V change to the model with outer waters": 89.2, "total with 12 outer waters": -54.8}, "species": [{"species": "[Pd(H₂O)₄]²⁺", "spin": "singlet", "spins_tried": ["singlet"], "coordination_number": 4, "shape": "square planar", "bonds_to_the_centre": [{"donor": "H₂O", "B3LYP-D4_lengths_Å": [2.037, 2.037, 2.039, 2.039], "ωB97M-V_bond_orders": [0.34, 0.34, 0.33, 0.33]}], "ωB97M-V_charges_e": {"Pd": 1.11, "H₂O, on average": 0.22}, "most_positive_proton": {"on": "O", "ωB97M-V_charge_e": 0.457, "B3LYP-D4_bond_length_Å": 0.976}, "ωB97M-V_levels_eV": {"highest filled": -11.048, "lowest empty": -1.159}, "ωB97M-V_dipole_D": 3.67, "ωB97M-V_SMD_solvation_energy_kJ_per_mol": -980.7, "CCSD_T1_diagnostic": 0.0158, "B3LYP-D4_zero_point_energy_kJ_per_mol": 270.7, "B3LYP-D4_symmetric_stretch_of_the_bonds_to_the_centre_cm⁻¹": 446, "symmetry_number": 8, "searched": {"relaxations by the learned potential": 264, "constitutions ranked by DFT": 4, "forms that DFT began to relax": 5}, "its_clusters_with_outer_waters": [{"hydrogen_bonds_given_to_the_outer_waters": 8, "hydrogen_bonds_taken_from_them": 2, "ωB97M-V_charge_on_them_e": 0.71, "B3LYP-D4_bonds_to_the_centre_Å": {"H₂O": [2.032, 2.036, 2.036, 2.044]}, "ωB97M-V_chemical_potential_less_that_with_no_outer_waters_kJ_per_mol": -66.3}, {"hydrogen_bonds_given_to_the_outer_waters": 8, "hydrogen_bonds_taken_from_them": 2, "ωB97M-V_charge_on_them_e": 0.65, "B3LYP-D4_bonds_to_the_centre_Å": {"H₂O": [2.03, 2.038, 2.04, 2.048]}, "ωB97M-V_chemical_potential_less_that_with_no_outer_waters_kJ_per_mol": -47.0}, {"hydrogen_bonds_given_to_the_outer_waters": 8, "hydrogen_bonds_taken_from_them": 2, "ωB97M-V_charge_on_them_e": 0.74, "B3LYP-D4_bonds_to_the_centre_Å": {"H₂O": [2.034, 2.034, 2.035, 2.043]}, "ωB97M-V_chemical_potential_less_that_with_no_outer_waters_kJ_per_mol": -60.4}]}, {"species": "C₃H₂O₄²⁻", "spin": "singlet", "ωB97M-V_most_negative_donor's_charge_e": -0.79, "ωB97M-V_levels_eV": {"highest filled": -9.178, "lowest empty": 1.145}, "ωB97M-V_dipole_D": 4.65, "ωB97M-V_SMD_solvation_energy_kJ_per_mol": -908.0, "CCSD_T1_diagnostic": 0.0183, "B3LYP-D4_zero_point_energy_kJ_per_mol": 134.9, "symmetry_number": 1, "searched": {"relaxations by the learned potential": 176, "constitutions ranked by DFT": 1, "forms that DFT began to relax": 2}, "its_clusters_with_outer_waters": [{"hydrogen_bonds_given_to_the_outer_waters": 0, "hydrogen_bonds_taken_from_them": 9, "ωB97M-V_charge_on_them_e": -0.65, "ωB97M-V_chemical_potential_less_that_with_no_outer_waters_kJ_per_mol": -29.5}, {"hydrogen_bonds_given_to_the_outer_waters": 0, "hydrogen_bonds_taken_from_them": 9, "ωB97M-V_charge_on_them_e": -0.65, "ωB97M-V_chemical_potential_less_that_with_no_outer_waters_kJ_per_mol": -34.2}, {"hydrogen_bonds_given_to_the_outer_waters": 0, "hydrogen_bonds_taken_from_them": 9, "ωB97M-V_charge_on_them_e": -0.63, "ωB97M-V_chemical_potential_less_that_with_no_outer_waters_kJ_per_mol": -34.3}]}, {"species": "[Pd(C₃H₂O₄)(H₂O)₂]", "spin": "singlet", "spins_tried": ["singlet"], "coordination_number": 4, "shape": "square planar", "opposite_each_other": ["H₂O and carboxyl O of C₃H₂O₄", "H₂O and carboxyl O of C₃H₂O₄"], "bonds_to_the_centre": [{"donor": "carboxyl O of C₃H₂O₄", "B3LYP-D4_lengths_Å": [1.984, 1.984], "ωB97M-V_bond_orders": [0.43, 0.43]}, {"donor": "H₂O", "B3LYP-D4_lengths_Å": [2.084, 2.084], "ωB97M-V_bond_orders": [0.26, 0.26]}], "ωB97M-V_charges_e": {"Pd": 1.01, "C₃H₂O₄": -1.37, "H₂O, on average": 0.18}, "most_positive_proton": {"on": "O", "ωB97M-V_charge_e": 0.448, "B3LYP-D4_bond_length_Å": 0.974}, "ωB97M-V_levels_eV": {"highest filled": -10.059, "lowest empty": -0.242}, "ωB97M-V_dipole_D": 19.03, "ωB97M-V_SMD_solvation_energy_kJ_per_mol": -198.2, "CCSD_T1_diagnostic": 0.0211, "B3LYP-D4_zero_point_energy_kJ_per_mol": 277.1, "symmetry_number": 2, "searched": {"relaxations by the learned potential": 440, "constitutions ranked by DFT": 31, "forms that DFT began to relax": 9}, "B3LYP-D4_harmonic_wavenumbers_cm⁻¹": "24i 65 71 94 99 124 155 180 208 256 314 360 399 406 458 470 585 594 605 640 733 754 763 833 949 971 972 1161 1300 1307 1386 1400 1590 1592 1641 1665 3049 3169 3710 3712 3782 3783", "B3LYP-D4_atoms_Å": "Pd 0.000 0.000 0.000; O 0.861 -0.128 -1.783; C 1.540 -1.174 -2.158; O 2.081 -1.214 -3.265; C 1.617 -2.364 -1.210; C 2.044 -2.044 0.217; O 1.415 -1.098 0.852; O 2.941 -2.689 0.765; H 2.286 -3.122 -1.630; H 0.600 -2.792 -1.152; O -1.505 1.164 -0.852; O -0.937 0.165 1.854; H -1.272 1.458 -1.751; H -1.694 1.977 -0.350; H -0.384 -0.187 2.575; H -1.142 1.084 2.105", "its_clusters_with_outer_waters": [{"hydrogen_bonds_given_to_the_outer_waters": 4, "hydrogen_bonds_taken_from_them": 5, "ωB97M-V_charge_on_them_e": 0.07, "B3LYP-D4_bonds_to_the_centre_Å": {"carboxyl O of C₃H₂O₄": [1.985, 1.988], "H₂O": [2.056, 2.06]}, "ωB97M-V_chemical_potential_less_that_with_no_outer_waters_kJ_per_mol": -19.4}], "the_first_cluster's_B3LYP-D4_atoms_Å": "Pd 0.000 0.000 0.000; O 1.433 -0.117 -1.369; C 1.920 -1.207 -1.856; O 2.889 -1.171 -2.631; C 1.261 -2.538 -1.523; C 0.904 -2.777 -0.067; O 0.240 -1.886 0.580; O 1.212 -3.849 0.490; H 1.887 -3.357 -1.892; H 0.307 -2.557 -2.082; O -0.233 1.966 -0.555; O -1.449 0.167 1.454; H 0.653 2.405 -0.773; H -0.695 2.479 0.163; H -1.151 -0.267 2.318; H -1.658 1.125 1.630; O -0.705 -1.045 3.658; H -0.242 -0.444 4.263; H -0.065 -1.777 3.486; O -3.618 -1.088 0.228; H -4.302 -1.285 0.885; H -2.877 -0.696 0.740; O 1.161 -3.036 3.163; H 1.414 -3.721 3.799; H 1.126 -3.473 2.280; O 3.671 1.517 -2.818; H 3.613 1.777 -3.750; H 3.399 0.567 -2.800; O 2.790 -0.830 2.489; H 2.277 -1.607 2.799; H 3.382 -0.617 3.225; O -4.327 1.106 -1.333; H -3.528 1.312 -1.866; H -4.088 0.313 -0.799; O -2.039 2.064 -2.648; H -1.667 1.736 -3.480; H -1.323 1.978 -1.977; O -4.036 3.444 0.108; H -4.233 2.578 -0.328; H -3.695 3.993 -0.636; O 2.080 3.027 -1.152; H 2.620 2.480 -1.779; H 2.012 3.901 -1.567; O -1.808 2.810 1.412; H -2.670 3.098 0.986; H -1.620 3.435 2.128; O -2.960 4.635 -2.187; H -2.573 3.770 -2.460; H -2.199 5.216 -2.039; O 2.638 -5.857 -0.780; H 2.129 -5.145 -0.330; H 2.730 -6.553 -0.112"}], "notes_on_the_results": {"doubts": ["[Pd(H₂O)₄]²⁺: In a cluster with outer waters: It has an imaginary wavenumber of 133i cm⁻¹, which was counted as real, so it may not be a minimum."]}, "run_times": ["a search by a learned potential (OrbMol-v2, with a cheap continuum), with single points by B3LYP-D4 in C-PCM water in PySCF, 3 runs (3 to 13 atoms): 18 to 76 s each on 8 vCPUs (AMD EPYC).", "relaxation of the likeliest forms by B3LYP-D4 in C-PCM water, in PySCF, 3 runs (3 to 13 atoms): 17 to 424 s each on 4 vCPUs (AMD EPYC).", "a search by a learned potential (OrbMol-v2, with a cheap continuum), with single points and forces by B3LYP-D4 in C-PCM water in PySCF (13 atoms): 104 s on 8 vCPUs (AMD EPYC).", "vibrations by B3LYP-D4 in C-PCM water, in PySCF, 3 runs (3 to 13 atoms): 5 to 297 s each on 4 vCPUs (AMD EPYC).", "def2-TZVPD single points in PySCF, in four functionals in SMD water, and in ωB97M-V also in C-PCM and a vacuum, 10 runs (3 to 19 atoms): 11 to 1,005 s each on 4 vCPUs (AMD EPYC).", "a search of outer waters by a learned potential (OrbMol-v2, with a cheap continuum), 7 runs (45 to 52 atoms): 503 to 1,077 s each on 32 vCPUs (AMD EPYC, Intel Xeon).", "relaxation with outer waters by B3LYP-D4 in C-PCM water, in PySCF, 7 runs (45 to 52 atoms): 764 to 1,463 s each on 16 vCPUs (AMD EPYC, Intel Xeon).", "vibrations with outer waters by B3LYP-D4 in C-PCM water, in PySCF, 11 runs (45 to 52 atoms): 1,059 to 1,840 s each on 32 vCPUs (AMD EPYC, Intel Xeon).", "def2-TZVPD single points in PySCF, in three functionals in SMD water, 6 runs (45 to 49 atoms): 601 to 1,022 s each on 16 vCPUs (AMD EPYC, Intel Xeon).", "a search by a learned potential (OrbMol-v2, with a cheap continuum), with single points and forces by B3LYP-D4 in C-PCM water in PySCF, 2 runs (19 atoms): 153 to 340 s each on 16 vCPUs (AMD EPYC, Intel Xeon).", "relaxation of the likeliest forms by B3LYP-D4 in C-PCM water, in PySCF, 2 runs (19 atoms): 416 to 603 s each on 8 vCPUs (AMD EPYC, Intel Xeon).", "vibrations by B3LYP-D4 in C-PCM water, in PySCF (16 atoms): 219 s on 16 vCPUs (AMD EPYC).", "def2-TZVPD single points in PySCF, in three functionals in SMD water (52 atoms): 890 s on 32 vCPUs (AMD EPYC)."]}